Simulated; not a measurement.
{"material": "I4/mmm In(101) on P6/mmm TaB₂(10-11)", "family": "joints between two conductors", "design": {"substrate": "TaB2", "film": "In", "fit": 1}, "method": "One abrupt interface between two stoichiometric slabs in vacuum, at 0 K, with the film strained to the substrate. Indices are on the axes of each space group's standard setting. Each crystal was relaxed beforehand in r²SCAN+rVV10 in VASP. The learned potential PET-MAD ranked its faces and endings, and with D3 chose the arrangement, and but for magnetic metals and some other magnets set the film's thinning and inner displacements and each slab's far face, which DFT holds as they are. r²SCAN+rVV10 in our DFT code (PAW, 480 eV, dipole correction) relaxed up to 6 Å on each side of the interface, and the same atoms of each slab alone, for up to three pairs of endings. The values are those of the pair with the highest work of separation less the cost of its two cuts, which is the potential's less what the bare slabs gain in DFT.", "check_against_measurements": {"summary": "The works were compared with published values for 30 pairs. The 6 pairs of solid elements, whose values rest on estimated surface energies, were 0.27 J/m² off (root mean square), but the 24 of a metal on a carbide, nitride or boride, mostly measured as liquid drops and then raised by 28% (the median by which the solid metals' calculated surface energies exceed their liquids' measured surface tensions), were 1.3 J/m² too high on average, and their differences hardly beat predicting none (1.15 against 1.26 J/m²). The work functions of 41 faces, nearly all of elements, were 0.31 eV off, and 0.11 eV too low on average. Works between other compounds, and the distance, are unchecked. About a fifth of the library was added after this comparison: most of its magnets, ordered alloys and semimetals, every crystal of over 24 atoms, and those with Pr, Nd or a noble gas.", "properties": {"work of separation": {"bar": "missed, with an error in a change of 1.18 J/m², against a bar of 0.45 and 1.44 for predicting no change", "least_change_taken_as_resolved": "1.45 J/m²"}, "contact potential": {"bar": "missed, with an error in a change of 0.41 eV, against a bar of 0.30 and 0.82 for predicting no change", "least_change_taken_as_resolved": "0.45 eV"}}}, "warnings": ["Nothing tests how far the two crystals would react in time, or whether this interface could be grown. Other faces, endings or oxygen contents can give very different values."], "caution": "Some of these results are doubtful; see the notes after them.", "substrate": {"formula": "TaB2", "space_group": "P6/mmm", "face": "(10-11)", "cells_in_the_ending": 1, "outer_planes_before_relaxing": "B, Ta at 0.3 Å, B at 0.7 Å, B at 2.1 Å", "on_the_relaxed_bare_face": "each element's outermost atom lies at a depth of 0.0 Å for B and 0.4 Å for Ta", "bare_work_function_eV": 4.49}, "film": {"formula": "In", "space_group": "I4/mmm", "face": "(101)", "cells_in_the_ending": 1, "outer_planes_before_relaxing": "In, In at 2.7 Å", "note": "The lattice lengths are the unstrained crystal's, and the bare levels the strained film's.", "bare_work_function_eV": 4.0}, "fit": "7 cells of In(101) on 5 of TaB₂(10-11), with [1-5-1] along [10-1-2], in 65.5 Å² and 125 atoms; the film is strained by +1.1% and −2.9% in the plane and +1.7% along its normal", "values": {"work_of_separation_J_per_m2": 1.62, "shortest_distance_across_A": 2.44, "contact_potential_eV": -0.49}, "standard_errors": {}, "definitions": {"work_of_separation_J_per_m2": "The energy to part the interface into two relaxed slabs, with the film still strained.", "shortest_distance_across_A": "The shortest distance between an atom of the substrate and one of the film.", "contact_potential_eV": "The film's work function less the substrate's, on the bare faces that join."}, "search": ["the learned potential PET-MAD, with D3's dispersion, relaxed 32 placings, and has a work of separation of 1.78 J/m² for this one", "TaB₂ ends, before relaxing and in one cell of its face, in B, Ta at 0.3 Å, B at 0.7 Å, B at 2.1 Å"], "other_endings": [], "bonding": "shortest distance across 2.44 Å (In–B, the film's atom first); contacts within 1.17 times their covalent radii and 0.7 Å of both atoms' shortest: In–B 7.6 per nm² at 2.44–2.55 Å, In–Ta 9.2 per nm² at 3.05–3.15 Å", "structure": {"cell_A": [[0.0, 8.505, 0.0], [-7.705, -4.252, 0.0], [0.0, 0.0, 38.4]], "symbols": "B Ta B B Ta B B Ta B B Ta B B Ta B B Ta B B Ta B B Ta B B Ta B B Ta B B Ta B B Ta B B Ta B B Ta B B Ta B B Ta B B Ta B B Ta B B Ta B B Ta B B Ta B B Ta B B Ta B B Ta B B Ta B B Ta B B Ta B B Ta B B Ta B B Ta B In In In In In In In In In In In In In In In In In In In In In In In In In In In In In In In In In In In", "substrate_atoms": 90, "positions_from_the_learned_potential_A": [[-6.16, 1.84, 7.1], [-4.62, 0.06, 7.5], [-4.62, 2.49, 7.37], [-4.62, 3.59, 9.14], [-6.16, 1.77, 9.49], [-6.16, 4.18, 9.82], [-4.62, 1.07, 11.21], [-4.62, 3.48, 11.55], [-6.16, 1.63, 11.9], [-6.16, 2.75, 13.28], [-4.62, 0.9, 13.63], [-4.62, 3.31, 13.98], [-6.16, 0.19, 15.36], [-6.16, 2.6, 15.69], [-4.62, 0.77, 16.05], [-4.62, 1.87, 17.55], [-6.16, 0.04, 17.7], [-6.17, 2.45, 18.08], [-3.08, 1.84, 7.1], [-1.54, 0.06, 7.5], [-1.54, 2.49, 7.37], [-1.54, 3.59, 9.14], [-3.08, 1.77, 9.49], [-3.08, 4.18, 9.82], [-1.54, 1.07, 11.21], [-1.54, 3.48, 11.55], [-3.08, 1.63, 11.9], [-3.08, 2.75, 13.28], [-1.54, 0.9, 13.63], [-1.54, 3.31, 13.98], [-3.08, 0.19, 15.37], [-3.08, 2.6, 15.69], [-1.54, 0.77, 16.05], [-1.54, 1.87, 17.55], [-3.09, 0.04, 17.71], [-3.08, 2.45, 18.06], [-4.62, -2.41, 7.1], [-3.08, 4.31, 7.5], [-3.08, 6.74, 7.37], [-3.08, -0.67, 9.14], [-4.62, -2.48, 9.49], [-4.62, -0.07, 9.82], [-3.08, 5.32, 11.21], [-3.08, -0.77, 11.55], [-4.62, 5.88, 11.9], [-4.62, -1.5, 13.28], [-3.08, 5.15, 13.63], [-3.08, -0.95, 13.98], [-4.62, 4.44, 15.37], [-4.62, -1.66, 15.69], [-3.08, 5.02, 16.05], [-3.08, 6.13, 17.55], [-4.62, 4.3, 17.71], [-4.62, -1.8, 18.09], [-7.7, -2.41, 7.1], [-6.16, 4.31, 7.5], [-6.16, -1.76, 7.37], [-6.16, -0.67, 9.14], [-7.7, -2.48, 9.49], [-7.7, -0.07, 9.82], [-6.16, -3.18, 11.21], [-6.16, -0.77, 11.55], [-7.7, -2.62, 11.9], [-0.0, 2.75, 13.28], [-6.16, -3.35, 13.63], [-6.16, -0.95, 13.98], [-0.0, 0.19, 15.36], [-0.0, 2.6, 15.69], [-6.17, 5.03, 16.05], [-6.17, -2.39, 17.55], [-0.0, 0.04, 17.7], [-7.7, -1.81, 18.09], [-1.54, 6.09, 7.1], [-7.7, 0.06, 7.5], [-7.7, 2.49, 7.37], [-7.7, 3.59, 9.14], [-1.54, 6.02, 9.49], [-1.54, -0.07, 9.82], [-7.7, 1.07, 11.21], [-7.7, 3.48, 11.55], [-1.54, 5.88, 11.9], [-1.54, 7.0, 13.28], [-0.0, 5.15, 13.63], [-0.0, 7.56, 13.98], [-1.54, 4.44, 15.37], [-1.54, 6.85, 15.69], [-7.7, 0.77, 16.05], [-7.7, 1.87, 17.56], [-1.54, 4.3, 17.72], [-1.54, 6.71, 18.08], [-1.23, 0.69, 31.3], [-7.44, -2.36, 28.58], [-1.53, 2.48, 25.91], [-1.31, 0.52, 23.26], [-1.32, 6.01, 20.44], [-3.43, 3.12, 31.3], [-1.93, 4.32, 28.58], [-3.74, 4.91, 25.91], [-3.45, 2.97, 23.24], [-4.83, 0.78, 20.31], [-5.64, -2.95, 31.3], [-4.13, -1.75, 28.58], [-5.94, -1.16, 25.91], [-5.8, 5.3, 23.15], [-6.32, 3.65, 20.31], [-0.13, 3.73, 31.3], [-6.33, 0.68, 28.58], [-0.43, 5.52, 25.91], [-0.12, 3.54, 23.25], [-1.54, 0.64, 20.31], [-2.33, 6.16, 31.3], [-0.83, 7.36, 28.58], [-2.63, -0.55, 25.91], [-2.44, 6.01, 23.25], [-3.09, 3.43, 20.32], [-4.54, 0.09, 31.3], [-3.03, 1.28, 28.58], [-4.84, 1.88, 25.91], [-4.57, -0.07, 23.21], [-4.52, -2.32, 20.5], [-6.74, 2.52, 31.3], [-5.23, 3.71, 28.58], [-7.04, 4.31, 25.91], [-6.84, 2.27, 22.98], [-7.54, -0.89, 20.32]], "relaxed_positions_A": [[-6.16, 1.84, 7.1], [-4.62, 0.06, 7.5], [-4.62, 2.49, 7.37], [-4.62, 3.59, 9.14], [-6.16, 1.77, 9.49], [-6.16, 4.18, 9.82], [-4.62, 1.07, 11.21], [-4.62, 3.48, 11.55], [-6.16, 1.63, 11.9], [-6.16, 2.75, 13.28], [-4.62, 0.91, 13.63], [-4.63, 3.31, 13.99], [-6.17, 0.22, 15.37], [-6.17, 2.63, 15.69], [-4.62, 0.8, 16.06], [-4.63, 1.92, 17.57], [-6.17, 0.09, 17.71], [-6.17, 2.49, 18.09], [-3.08, 1.84, 7.1], [-1.54, 0.06, 7.5], [-1.54, 2.49, 7.37], [-1.54, 3.59, 9.14], [-3.08, 1.77, 9.49], [-3.08, 4.18, 9.82], [-1.54, 1.07, 11.21], [-1.54, 3.48, 11.55], [-3.08, 1.63, 11.9], [-3.08, 2.75, 13.28], [-1.54, 0.91, 13.63], [-1.55, 3.32, 13.99], [-3.09, 0.22, 15.38], [-3.09, 2.63, 15.68], [-1.55, 0.8, 16.06], [-1.55, 1.92, 17.57], [-3.09, 0.1, 17.72], [-3.09, 2.5, 18.07], [-4.62, -2.41, 7.1], [-3.08, 4.31, 7.5], [-3.08, 6.74, 7.37], [-3.08, -0.67, 9.14], [-4.62, -2.48, 9.49], [-4.62, -0.07, 9.82], [-3.08, 5.32, 11.21], [-3.08, -0.77, 11.55], [-4.62, 5.88, 11.9], [-4.62, -1.5, 13.28], [-3.08, 5.16, 13.63], [-3.09, -0.94, 13.99], [-4.63, 4.48, 15.38], [-4.63, -1.63, 15.69], [-3.09, 5.05, 16.07], [-3.09, 6.18, 17.59], [-4.63, 4.35, 17.72], [-4.63, -1.75, 18.13], [-7.7, -2.41, 7.1], [-6.16, 4.31, 7.5], [-6.16, -1.76, 7.37], [-6.16, -0.67, 9.14], [-7.7, -2.48, 9.49], [-7.7, -0.07, 9.82], [-6.16, -3.18, 11.21], [-6.16, -0.77, 11.55], [-7.7, -2.62, 11.9], [0.0, 2.75, 13.28], [-6.17, -3.34, 13.63], [-6.17, -0.94, 13.99], [-0.0, 0.22, 15.37], [-0.0, 2.63, 15.69], [-6.17, 5.05, 16.06], [-6.17, -2.34, 17.6], [-0.01, 0.09, 17.71], [-7.71, -1.76, 18.1], [-1.54, 6.09, 7.1], [-7.7, 0.06, 7.5], [-7.7, 2.49, 7.37], [-7.7, 3.59, 9.14], [-1.54, 6.02, 9.49], [-1.54, -0.07, 9.82], [-7.7, 1.07, 11.21], [-7.7, 3.48, 11.55], [-1.54, 5.88, 11.9], [-1.54, 7.0, 13.28], [-0.0, 5.16, 13.63], [-0.01, 7.57, 13.99], [-1.54, 4.48, 15.38], [-1.55, 6.88, 15.69], [-7.71, 0.8, 16.06], [-7.71, 1.91, 17.59], [-1.55, 4.35, 17.72], [-1.55, 6.75, 18.11], [-1.39, 0.96, 31.39], [-7.59, -2.1, 28.67], [-1.69, 2.75, 26.0], [-1.33, 0.53, 23.32], [-1.44, 5.99, 20.51], [-3.59, 3.39, 31.39], [-2.09, 4.59, 28.67], [-3.89, 5.18, 26.0], [-3.46, 2.99, 23.33], [-4.73, 0.61, 20.36], [-5.79, -2.69, 31.39], [-4.29, -1.49, 28.67], [-6.09, -0.9, 26.0], [-5.8, 5.3, 23.25], [-6.32, 3.47, 20.36], [-0.29, 4.0, 31.39], [-6.49, 0.94, 28.67], [-0.59, 5.79, 26.0], [-0.15, 3.56, 23.3], [-1.46, 0.6, 20.34], [-2.49, 6.43, 31.39], [-0.99, 7.62, 28.67], [-2.79, -0.29, 26.0], [-2.44, 6.02, 23.37], [-3.09, 3.37, 20.37], [-4.69, 0.35, 31.39], [-3.19, 1.55, 28.67], [-4.99, 2.14, 26.0], [-4.59, -0.1, 23.27], [-4.63, -2.46, 20.58], [-6.89, 2.78, 31.39], [-5.39, 3.98, 28.67], [-7.19, 4.57, 26.0], [-6.82, 2.31, 23.15], [-7.54, -0.81, 20.34]], "largest_force_eV_per_A": 0.034}, "notes_on_the_results": {"warnings": ["The joined cell has rearranged, moving an atom of In in In by 2.2 Å, and another search could end elsewhere.", "The calculated cell of In differs in shape from its measured one by over 5%, so the fit and the strains may not be the real crystal's.", "In the joined cell, through much of the slab of In, some distances between neighbours have changed by about 0.3 Å beyond any strain, so it may no longer have the structure that is named."]}, "run_times": ["structure search with the learned potential PET-MAD and D3 (125 atoms): 239 s on 16 vCPUs (AMD EPYC).", "r²SCAN+rVV10 relaxation of a slab in our DFT code, 3 runs (35 to 125 atoms): 32 to 114 s each on 16 vCPUs (AMD EPYC, Intel Xeon).", "r²SCAN+rVV10 single point of a slab in our DFT code, 3 runs (35 to 125 atoms): 24 to 115 s each on 16 vCPUs (AMD EPYC)."]}